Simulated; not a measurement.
{"formula": "LaMg", "space_group": "Pm-3m", "property": "relaxed structure and ground state", "method": {"name": "r²SCANh", "program": "dft", "in_general": "The crystal is relaxed with density functional theory in a plane-wave PAW code, using r²SCANh, a hybrid of r²SCAN with a tenth of exact exchange, with spin. DFT starts from a learned potential's guess (PET-MAD or PET-OMat) where that lies near the starting structure, and from the starting structure too where the guess goes far. A few collinear magnetic orders are tried wherever a moment survives, and the relaxation keeps the starting symmetry unless such an order lowers it. All this is at 0 K, for perfectly ordered crystals, without zero-point energy, spin–orbit coupling, a Hubbard U or long-range dispersion forces. Here r²SCAN relaxes each crystal first and searches its magnetic orders. r²SCANh then relaxes it again on a coarser k-mesh, and its energy is corrected to the usual mesh by the change that r²SCAN shows between the two. That leaves an error of about 2 meV per atom in an insulator, and up to 20 in a metal. Where both functionals give a crystal no moments and a gap of over 0.15 eV, and r²SCAN shows that the coarser mesh displaces its structure, that is corrected in the same way."}, "notes": ["r²SCANh began from r²SCAN's result, and ran on a coarser k-mesh. Its energy is corrected to the usual mesh by the change that r²SCAN shows between the two, which in a metal leaves it uncertain by 5 to 20 meV per atom."], "structure": {"cell": {"a": 3.983}, "sites": [["La", "1a", 0, 0, 0], ["Mg", "1b", 0.5, 0.5, 0.5]], "relaxed_in": "r²SCANh", "starting_structure": "a measured one from the Crystallography Open Database", "before_relaxation": {"space_group": "Pm-3m", "cell": {"a": 3.97}, "sites": [["La", "1a", 0, 0, 0], ["Mg", "1b", 0.5, 0.5, 0.5]]}}, "values": {"volume_Å3_per_atom": 31.6, "density_g_per_cm3": 4.29, "formation_energy_eV_per_atom": -0.152, "band_gap_eV": 0.0, "magnetic_order": "none"}, "measured": ["Measured at an unlisted temperature: a = 3.970 Å (Iandelli and Palenzona, Journal of the Less-Common Metals 9, 1, 1965; COD 1523871). The relaxed volume is 1.0% larger."], "notes_on_the_results": {"notes": ["Relaxed LaMg: space group Pm-3m, 2 atoms in the primitive cell, 31.60 Å³ per atom, 4.29 g/cm³", "Neighbours: La has 8 Mg at 3.45 Å and 6 La at 3.98 Å. Mg has 8 La at 3.45 Å [cube]. The shortest Mg–Mg distance is 3.98 Å.", "Formation energy: −0.152 eV per atom, from double hcp La (space group P6_3/mmc) and hcp Mg (space group P6_3/mmc).", "Magnetism: no moments. No lower state with moments came from a search in r²SCAN.", "r²SCAN had relaxed the crystal to 31.51 Å³ per atom.", "Band gap (r²SCANh): none, so it is a metal."]}, "run_times": {"this_calculation": ["r²SCAN single point, 10 runs: from 3 s (2 atoms, 864 k-points, spin-polarised, light settings) to 11 s (4 atoms, 432 k-points, spin-polarised, light settings) on 4 vCPUs, summing to 56 s.", "r²SCAN relaxation, 2 runs (2 atoms): 6 s (1,458 k-points, 4 steps) and 8 s (3,456 k-points, 3 steps) on 4 vCPUs (Intel Xeon).", "r²SCANh relaxation (2 atoms, 686 k-points, 3 steps): 66 s on 16 vCPUs (AMD EPYC).", "Together these used 22 vCPU-minutes."]}}